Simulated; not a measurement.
{"conductor": "Ir (fcc)", "boundary": "Σ9 (221)[1-10] symmetric tilt boundary", "disorientation_deg": 38.9, "guest": "Cl", "series": ["The resistance that guests add to the Σ9 (221)[1-10] symmetric tilt boundary of Ir (fcc)", "The resistance that Cl adds to conductors' grain boundaries"], "method": "Landauer transmission at zero bias between two semi-infinite perfect crystals, from plane-wave PAW DFT in our DFT code, in r²SCAN, PBEsol, LAK (the meta-GGA of Lebeda, Aschebrock and Kümmel) and PBEsol+SOC (with spin–orbit coupling), all on one structure. The junction's potential comes from a slab of 76 atoms, with about 15 Å or more of each crystal, k-points that span 38 Å or more, a Gaussian smearing of 0.1 eV and no search for lower electronic states. Each crystal's potential comes from a bulk run of its own. The plane waves fade out smoothly around 570 eV in r²SCAN, 390 eV in PBEsol, 570 eV in LAK and 390 eV in PBEsol+SOC. The conductance per area, G, is averaged over the electrons' energies at 300 K, with the atoms at rest, and is summed over 697 inequivalent k-points in r²SCAN, which the program refined. With G₁ and G₂ the perfect crystals' ballistic conductances, the specific resistance is 1/G − (1/G₁ + 1/G₂)/2, a formula that takes the arriving electrons' directions to be randomised. 1 fΩ m² is 10⁻¹⁵ Ω m². Those sizes and methods are of the cell with 4.51 guests per nm². The clean boundary has the same cutoffs, in its own repeat.", "structure_found_by": "The clean boundary is flat, ordered and at 0 K. 1,811 trials on interatomic potentials, ranked by the learned potential PET-MAD, proposed its forms. r²SCAN relaxed the best in a periodic bicrystal, whose boundaries are about 12 Å apart, and this is the lowest that ended soundly, or the simplest that ties with it. It was then set between two perfect crystals at r²SCAN's lattice, which were held at the offset of that bicrystal's grains, and r²SCAN relaxed the 20 Å between them again, in a slab with about 7 Å or more of each. At 1.13 guests per nm², a learned potential proposed the guest's sites, r²SCAN relaxed 7 of them, and the lowest sound one was taken. Each denser cell starts from that site in a smaller repeat, with no new search, so it needn't be the lowest form at its coverage, and whether it would form wasn't calculated. Every cell was relaxed as a bicrystal with guests at one of its two boundaries, whose grains could part and slide, and then between perfect crystals as the clean one was. The guests are an ordered array, and not a random one. The dilute guest had no moment over 0.1 μB, so no cell has spin.", "tests": "On 15 ordered grain boundaries in 11 conductors, 25 Å of each crystal in the slab changed the resistance by at most 0.5%. Relaxing a region about 10 Å thicker around each of those boundaries changed its resistance by at most 2%. As a second code, SIESTA with TBtrans repeated 200 of our smaller ordered boundaries in PBEsol, on the same structures and by the same formula. Of those, 95 had a guest, and 183 were drawn at random. It gave no result on 2 more. Our DFT code's whole resistance differed from SIESTA's by a median 1.3%, and by at most 20%. In seven null tests, in which the guest was the host's own atom in a shaken supercell, the resistance came within 1.5% of the clean boundary's, and our margin for a real change is twice that. Without the refined run, what the guests add in the main method moved by a median 0.2% of the clean boundary's resistance, and by at most 3%, in 51 cells of 19 cases. A null test at copper's coherent twin was then 3.6% off, so without that run the margin is 7% at a boundary that reflects under a tenth.", "lab_check": "We found no usable measurement of what a known amount of an impurity adds to a boundary's resistance. On elemental metals' clean boundaries this method missed its lab check, as in earlier studies, since real polycrystals resisted up to several times as much.", "the_dilute_site": {"about": "In r²SCAN, PBEsol and RPBE, on r²SCAN's structures, scaled to each method's lattice, at a fixed length and at 0 K. A negative energy favours the boundary over the guest's lowest site in the bulk. In 20 tests, twice the area moved such an energy by about 0.04 eV on average (3 to 6% of the mean size), and by 0.2 eV at most. The lab check above isn't of these energies.", "sort": "in place of Ir", "distance_from_the_boundary's_plane_A": 0.51, "segregation_energy_eV": {"r²SCAN": -1.86, "PBEsol": -1.79, "RPBE": -1.7}}, "by_coverage": [{"guests_per_nm2": 1.13, "guests'_spacing_along_their_rows_and_between_those_A": [9.8, 9.0], "doubts": ["Some of these results are doubtful; see the notes after them."], "results": {"r²SCAN": {"specific_resistance_fOhm_m2": 0.681, "conductance_per_fOhm_m2": 0.8389, "perfect_crystal's_ballistic_conductance_per_fOhm_m2": 1.96, "percent_of_channels_reflected": 57.1, "program's_estimate_of_the_k_sum's_error_in_the_conductance_percent": 0.9}, "PBEsol": {"specific_resistance_fOhm_m2": 0.659, "conductance_per_fOhm_m2": 0.8583, "perfect_crystal's_ballistic_conductance_per_fOhm_m2": 1.98, "percent_of_channels_reflected": 56.6, "program's_estimate_of_the_k_sum's_error_in_the_conductance_percent": 0.8}, "LAK": {"specific_resistance_fOhm_m2": 0.723, "conductance_per_fOhm_m2": 0.8049, "perfect_crystal's_ballistic_conductance_per_fOhm_m2": 1.93, "percent_of_channels_reflected": 58.2, "program's_estimate_of_the_k_sum's_error_in_the_conductance_percent": 0.8}, "PBEsol+SOC": {"specific_resistance_fOhm_m2": 0.704, "conductance_per_fOhm_m2": 0.8076, "perfect_crystal's_ballistic_conductance_per_fOhm_m2": 1.87, "percent_of_channels_reflected": 56.9, "program's_estimate_of_the_k_sum's_error_in_the_conductance_percent": 0.9}}, "clean_boundary's_specific_resistance_fOhm_m2": {"r²SCAN": 0.634, "PBEsol": 0.61, "LAK": 0.674, "PBEsol+SOC": 0.672}, "added_resistance_fOhm_m2": {"r²SCAN": 0.047, "PBEsol": 0.049, "LAK": 0.049, "PBEsol+SOC": 0.032}, "added_as_percent_of_the_clean": {"r²SCAN": 7, "PBEsol": 8, "LAK": 7, "PBEsol+SOC": 5}, "agreement": "All 4 methods with a value have it raise the resistance, by 5% to 8%.", "in_r²SCAN": {"guest's_neighbours_within_1.25_times_its_shortest_bonds_A": {"Ir": [2.37, 2.41, 2.41, 2.81, 2.89, 2.89]}, "widening_over_the_clean_boundary_A": 0.02, "grains'_slide_from_the_start_A": 0.02, "largest_change_in_a_distance_under_3.5_A_from_the_start_A": 0.01, "guest's_Bader_charge_e": -0.34}, "notes_on_the_results": {"doubts": ["In r²SCAN and PBEsol and LAK and PBEsol+SOC this cell or the clean one lacks the second, refined self-consistent run, so their difference is less sure."]}}, {"guests_per_nm2": 2.25, "guests'_spacing_along_their_rows_and_between_those_A": [5.4, 8.2], "doubts": ["Some of these results are doubtful; see the notes after them."], "results": {"r²SCAN": {"specific_resistance_fOhm_m2": 0.71, "conductance_per_fOhm_m2": 0.8194, "perfect_crystal's_ballistic_conductance_per_fOhm_m2": 1.96, "percent_of_channels_reflected": 58.2, "program's_estimate_of_the_k_sum's_error_in_the_conductance_percent": 0.8}, "PBEsol": {"specific_resistance_fOhm_m2": 0.689, "conductance_per_fOhm_m2": 0.8372, "perfect_crystal's_ballistic_conductance_per_fOhm_m2": 1.98, "percent_of_channels_reflected": 57.7, "program's_estimate_of_the_k_sum's_error_in_the_conductance_percent": 0.8}, "LAK": {"specific_resistance_fOhm_m2": 0.752, "conductance_per_fOhm_m2": 0.7866, "perfect_crystal's_ballistic_conductance_per_fOhm_m2": 1.93, "percent_of_channels_reflected": 59.2, "program's_estimate_of_the_k_sum's_error_in_the_conductance_percent": 0.8}, "PBEsol+SOC": {"specific_resistance_fOhm_m2": 0.734, "conductance_per_fOhm_m2": 0.7888, "perfect_crystal's_ballistic_conductance_per_fOhm_m2": 1.87, "percent_of_channels_reflected": 57.9, "program's_estimate_of_the_k_sum's_error_in_the_conductance_percent": 0.9}}, "clean_boundary's_specific_resistance_fOhm_m2": {"r²SCAN": 0.634, "PBEsol": 0.61, "LAK": 0.674, "PBEsol+SOC": 0.672}, "added_resistance_fOhm_m2": {"r²SCAN": 0.076, "PBEsol": 0.079, "LAK": 0.078, "PBEsol+SOC": 0.062}, "added_as_percent_of_the_clean": {"r²SCAN": 12, "PBEsol": 13, "LAK": 12, "PBEsol+SOC": 9}, "agreement": "All 4 methods with a value have it raise the resistance, by 9% to 13%.", "in_r²SCAN": {"guest's_neighbours_within_1.25_times_its_shortest_bonds_A": {"Ir": [2.37, 2.37, 2.38, 2.79, 2.85, 2.85]}, "widening_over_the_clean_boundary_A": 0.04, "grains'_slide_from_the_start_A": 0.08, "largest_change_in_a_distance_under_3.5_A_from_the_start_A": 0.14, "guest's_Bader_charge_e": -0.32}, "notes_on_the_results": {"doubts": ["In r²SCAN and PBEsol and LAK and PBEsol+SOC this cell or the clean one lacks the second, refined self-consistent run, so their difference is less sure."]}}, {"guests_per_nm2": 4.51, "guests'_spacing_along_their_rows_and_between_those_A": [2.7, 8.2], "doubts": ["Some of these results are doubtful; see the notes after them."], "results": {"r²SCAN": {"specific_resistance_fOhm_m2": 0.76, "conductance_per_fOhm_m2": 0.7867, "perfect_crystal's_ballistic_conductance_per_fOhm_m2": 1.96, "percent_of_channels_reflected": 59.8, "program's_estimate_of_the_k_sum's_error_in_the_conductance_percent": 0.7}, "PBEsol": {"specific_resistance_fOhm_m2": 0.706, "conductance_per_fOhm_m2": 0.8249, "perfect_crystal's_ballistic_conductance_per_fOhm_m2": 1.98, "percent_of_channels_reflected": 58.3, "program's_estimate_of_the_k_sum's_error_in_the_conductance_percent": 0.8}, "LAK": {"specific_resistance_fOhm_m2": 0.829, "conductance_per_fOhm_m2": 0.7417, "perfect_crystal's_ballistic_conductance_per_fOhm_m2": 1.93, "percent_of_channels_reflected": 61.5, "program's_estimate_of_the_k_sum's_error_in_the_conductance_percent": 0.8}, "PBEsol+SOC": {"specific_resistance_fOhm_m2": 0.757, "conductance_per_fOhm_m2": 0.7746, "perfect_crystal's_ballistic_conductance_per_fOhm_m2": 1.87, "percent_of_channels_reflected": 58.7, "program's_estimate_of_the_k_sum's_error_in_the_conductance_percent": 0.9}}, "clean_boundary's_specific_resistance_fOhm_m2": {"r²SCAN": 0.634, "PBEsol": 0.61, "LAK": 0.674, "PBEsol+SOC": 0.672}, "added_resistance_fOhm_m2": {"r²SCAN": 0.126, "PBEsol": 0.096, "LAK": 0.154, "PBEsol+SOC": 0.086}, "added_as_percent_of_the_clean": {"r²SCAN": 20, "PBEsol": 16, "LAK": 23, "PBEsol+SOC": 13}, "agreement": "All 4 methods with a value have it raise the resistance, by 13% to 23%.", "in_r²SCAN": {"guest's_neighbours_within_1.25_times_its_shortest_bonds_A": {"Ir": [2.33, 2.4, 2.66, 2.66], "Cl": [2.72, 2.72]}, "widening_over_the_clean_boundary_A": 0.1, "grains'_slide_from_the_start_A": 1.07, "largest_change_in_a_distance_under_3.5_A_from_the_start_A": 1.25, "guest's_Bader_charge_e": -0.36}, "notes_on_the_results": {"doubts": ["From its start at the searched site the grains slid by 1.1 Å, and neighbours' distances changed by up to 1.2 Å. So the boundary has changed its form, and the added resistance includes that.", "In r²SCAN and PBEsol and LAK and PBEsol+SOC this cell or the clean one lacks the second, refined self-consistent run, so their difference is less sure."]}}], "the_boundary": {"about": "In r²SCAN, for the clean boundary in the periodic bicrystal. A bond joins atoms within 3.28 Å. An atom is disturbed if its neighbours lie, as a root mean square, over a tenth of the shortest bond from their places in either grain.", "lattice_constants_A": [3.845, 3.845, 3.845], "energy_J_m2": 1.286, "excess_volume_A3_per_A2": 0.3, "repeat's_area_A2": 22.2, "the_boundary's_plane_is": "a glide plane", "disturbed_atoms_per_nm2": 36.1, "net_bonds_missing_per_nm2": 27.1, "shortest_distances_A": {"bicrystal": {"Ir–Ir": 2.56}, "bulk": {"Ir–Ir": 2.72}}}, "structure_at_4.51_guests_per_nm2": {"guest's_place_among_the_atoms_between_counted_from_0": 13, "repeat_in_the_plane_A": [[2.7188, 0.0, 0.0], [0.0, 8.1564, 0.0]], "lower_crystal": {"fills_the_heights_below_A": 2.717, "vectors_A": [[-2.7188, 0.0, 0.0], [0.0, -8.1564, 0.0], [1.3594, 2.2657, 0.6408]], "atoms_A": [["Ir", 0.644, 1.99, 6.241]]}, "atoms_between_A": [["Ir", 2.003, 6.971, 3.043], ["Ir", 0.644, 1.097, 3.69], ["Ir", 2.003, 3.36, 4.309], ["Ir", 0.644, 5.605, 4.963], ["Ir", 2.003, 7.878, 5.598], ["Ir", 0.643, 2.006, 6.233], ["Ir", 2.003, 4.23, 6.91], ["Ir", 0.643, 6.52, 7.496], ["Ir", 2.003, 0.683, 8.139], ["Ir", 0.643, 2.865, 8.927], ["Ir", 2.003, 5.172, 9.367], ["Ir", 0.643, 7.46, 9.962], ["Ir", 2.002, 1.502, 10.904], ["Cl", 2.002, 4.776, 11.663], ["Ir", 2.002, 7.131, 12.138], ["Ir", 0.642, 2.891, 12.954], ["Ir", 2.001, 0.852, 13.78], ["Ir", 0.642, 6.688, 14.389], ["Ir", 2.001, 4.41, 14.935], ["Ir", 0.642, 2.195, 15.641], ["Ir", 2.001, 8.06, 16.285], ["Ir", 0.642, 5.771, 16.885], ["Ir", 2.001, 3.542, 17.556], ["Ir", 0.642, 1.261, 18.174], ["Ir", 2.001, 7.151, 18.819], ["Ir", 0.642, 4.899, 19.484], ["Ir", 2.001, 2.632, 20.092], ["Ir", 0.642, 0.361, 20.744], ["Ir", 2.001, 6.253, 21.393], ["Ir", 0.641, 3.978, 22.032]], "upper_crystal": {"fills_the_heights_above_A": 22.348, "vectors_A": [[2.7188, 0.0, 0.0], [0.0, 8.1564, 0.0], [-1.3594, -2.2657, 0.6408]], "atoms_A": [["Ir", 2.001, 7.155, 18.824]]}}, "run_times": ["r²SCAN relaxation between two leads, in our DFT code (52 atoms): 10 s on one H200.", "r²SCAN relaxation of a bicrystal and its third vector, in our DFT code, 4 runs (76 to 152 atoms): 44 to 617 s each on 32 vCPUs (AMD EPYC, AMD EPYC 9755, Intel Xeon).", "r²SCAN relaxation between two leads, in our DFT code, 3 runs (52 to 208 atoms): 210 to 1,056 s each on 32 vCPUs (AMD EPYC, Intel Xeon).", "r²SCAN transmission in our DFT code, 3 runs (76 to 304 atoms): 50 to 557 s each on one H100.", "PBEsol transmission in our DFT code, 2 runs (76 to 304 atoms): 61 to 396 s each on one H100.", "LAK transmission in our DFT code, 3 runs (76 to 304 atoms): 53 to 443 s each on one H100.", "PBEsol+SOC transmission in our DFT code, 4 runs (76 to 304 atoms): 109 to 3,381 s each on one H100.", "PBEsol transmission in our DFT code, 2 runs (76 to 152 atoms): 417 to 1,321 s each on 32 vCPUs (AMD EPYC).", "r²SCAN transmission in our DFT code (152 atoms): 2,925 s on 32 vCPUs (Intel Xeon).", "LAK transmission in our DFT code (152 atoms): 5,392 s on 32 vCPUs (Intel Xeon).", "r²SCAN relaxation of a bicrystal and its third vector, in our DFT code, 2 runs (38 atoms): 33 to 594 s each on 16 vCPUs (Intel Xeon, Intel Xeon Platinum 8259CL)."]}